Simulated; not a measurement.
{"formula": "WPt2", "space_group": "Immm", "property": "phonon-limited electrical resistivity", "method": {"name": "Harmonic phonons and their coupling to the electrons by linear response in r²SCAN, without spin–orbit coupling, and then the Boltzmann equation, whose result our own script scales to the converged plasma energy", "program": "dft", "known_error": "In our tests it gave 0.35 to 1.6 times the measured resistivities of 37 compounds, and typically 0.85 times."}, "notes": ["The mesh of phonons stands for a supercell 11 Å wide. The electrons' smearing of 0.4 eV, with which the phonons were calculated, can hide a weak charge-density wave. For the sums over the Fermi surface, the phonons and their coupling were interpolated onto a much denser mesh.", "The resistivity that is given without an axis is the inverse of the conductivity's mean over directions, the mean free path is a mean too, and the plasma energy a root mean square.", "Spin–orbit coupling is left out, which may matter with W and Pt.", "In our tests on 20 superconductors, λ in r²SCAN was typically 1.5 times the value inferred from experiment."], "caution": "Some of these results are doubtful; see the notes after them.", "structure": {"cell": {"a": 2.773, "b": 3.954, "c": 8.3}, "sites": [["W", "2a", 0, 0, 0], ["Pt", "4i", 0, 0, 0.3369]], "relaxed_in": "r²SCAN", "starting_structure": "a calculated one from the Materials Project"}, "values": {"resistivity_300K_microohm_cm": 16, "resistivity_by_axis_300K_microohm_cm": {"a": 9.3, "b": 20, "c": 37}, "resistivity_rise_300K_percent_per_K": 0.35, "resistivity_77K_microohm_cm": 2.9, "resistivity_of_8nm_wire_along_best_of_three_axes_300K_microohm_cm": 13, "current_weighted_mean_free_path_300K_nm": 6.5, "drude_lifetime_300K_fs": 8.2, "electronic_thermal_conductivity_by_wiedemann_franz_300K_W_per_m_K": 45, "plasma_energy_eV": 6.1, "plasma_energy_by_axis_eV": {"a": 8.3, "b": 5.2, "c": 4.0}, "root_mean_square_fermi_speed_1e6_m_per_s": 0.62, "states_of_both_spins_at_fermi_level_per_eV_per_atom": 0.57, "electron_phonon_coupling_lambda": 0.52, "transport_electron_phonon_coupling": 0.64, "phonon_energy_below_which_half_of_the_transport_coupling_lies_meV": 15, "phonon_energy_below_which_half_of_the_resistivity_at_77K_lies_meV": 13}, "ground_state": {"method": "r²SCAN", "program": "dft", "energy_above_hull_meV_per_atom": 0, "magnetic_order": "none"}, "notes_on_the_results": {"notes": ["In μΩ cm, the resistivity is 1207 times the transport coupling, λ_tr, over the square of the plasma energy in eV, times 0.97 for how fully 300 K excites the phonons, and times 0.80 for the rest: the current favours the states that scatter least, and the bands change within kT of the Fermi level. The rise with temperature and the value at 77 K are by Ziman's formula, which at 77 K lay 10 to 80% above the full Boltzmann equation in our tests.", "The wire is a square one along a, the best of three directions at right angles, whose walls scatter every electron diffusely. Wires in other directions may differ: in our two tests on cubic metals, they gave up to 7% more in NiAl, and about twice as much in ReO₃.", "The mean free path isn't scaled to the converged plasma energy, and its convergence with the mesh for the Fermi surface wasn't checked. With an eighth of the points on the mesh for the Fermi surface, the resistivity comes out within 1%, and the wire's differs by 1%. The full mesh's density of states is within 3% of the converged one. The phonons' own mesh wasn't refined. At q = (0, 0.5, 0.5) and q = (0.5, 0, 0.5) in the reciprocal axes of the cell that is given, where a distortion would double the primitive cell, the phonons are merely interpolated, so an instability there could be missed."]}, "run_times": {"this_property": ["r²SCAN single point (3 atoms, 192 k-points): 4 s on 4 vCPUs (AMD EPYC).", "r²SCAN relaxation (3 atoms, 960 k-points, 4 steps): 9 s on 4 vCPUs (AMD EPYC).", "r²SCAN relaxation (3 atoms, 4,608 k-points, 3 steps): 10 s on 16 vCPUs (AMD EPYC).", "r²SCAN DFPT electron–phonon coupling with its ground state, Boltzmann resistivity and Eliashberg equations (3 atoms, 864 k-points, 32-point q-mesh, 16,384-point fine k- and q-mesh): 14 min on 60 vCPUs (AMD EPYC).", "Together these used 14 vCPU-hours."]}}